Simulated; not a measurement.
{"material": "amorphous SiO₂/largely crystalline HfO₂ with an oxide layer of 50% Hg and 50% Mo", "family": "dipole layers between amorphous silica and largely crystalline hafnia", "design": {"dopant": "Mo", "codopant": "Hg", "share": 50}, "added_cations_1e14_per_cm2": {"Hg": 3.63, "Mo": 3.63}, "method": "Learned potentials made this structure. NEP89 quenched the two films, and PET-MAD relaxed them, and then, with every mass set to 25 u, melted the middle of the stack at 5000 K, held it at 3200 K for 4.5 ps, cooled it to 1400 K in 9 ps and then to 100 K, and relaxed it. r²SCAN at 500 eV (PAW, Γ point, dipole correction) then relaxed it for up to 12 steps, towards 0.12 eV/Å. Atoms tagged 0 stayed where the potentials put them, and those tagged 2 moved as one body. The undoped stacks' and crystalline oxides' values were calculated beforehand in the DFT code, with the same PAW files. A threshold shift is the vacuum step of a blank, which is the same stack with a layer of HfO₂, less this stack's.", "check_against_measurements": "This method missed its check: for six elements, differences between mean shifts were 0.32 V off, where 0.25 was allowed and predicting no change gives 0.44. That supports a large change's direction, and not its size. The other quantities are unchecked. No measured shift was compared for Hg. No measured shift was compared for Mo.", "limits": "There is no silicon channel, gate metal or fixed charge, and the layer was put at the interface by hand. The potentials have no explicit long-range electrostatics. PET-MAD's energies favour large dipoles more than r²SCAN's do, so it probably exaggerates differences between layers. The slab's free faces can set its gap. The melt's height is fixed by an assumed volume for each oxide, which the added thickness mostly repeats.", "note": "This is one small glass. Its step scatters from glass to glass by 0.6 to 1.2 V, depending on the layer, so only the mean of many is a prediction. A state's shares are as the DFT code divides it among the atoms, and another division would give other shares.", "zero_of_the_shifts": "The blank only adds HfO₂ to HfO₂, which should shift nothing, yet its vacuum step lies 0.26 ± 0.05 V from that of the stack with no layer, for an unknown cause. So the zero of these shifts is unsure by about that much, and those from the blank were mostly more negative than the measured ones.", "threshold_shift_of_all_cells_V": {"mean": -0.669, "standard_error": 0.073, "cells": 98, "mean_from_the_stack_with_no_layer": -0.416}, "left_out_of_the_mean_because": "the gap was under 0.2 eV", "r2SCAN": {"vacuum_step_hafnia_less_silica_eV": -1.733, "slab_gap_eV": 0.027, "highest_filled_state_shares": {"Si": 0.02, "O": 0.73, "Hf": 0.0, "Mo": 0.01, "Hg": 0.24}, "lowest_empty_state_shares": {"Si": 0.0, "O": 0.95, "Hf": 0.03, "Mo": 0.0, "Hg": 0.01}, "threshold_shift_V": 0.26, "largest_force_left_eV_per_angstrom": 0.108, "dopants": {"Hg": {"effective_coordination_number": 1.68, "oxygen_bond_angstrom": 2.067, "share_of_its_oxygens_on_Si": 0.33, "share_of_its_oxygens_on_Hf": 0.17}, "Mo": {"effective_coordination_number": 3.69, "oxygen_bond_angstrom": 1.762, "share_of_its_oxygens_on_Si": 0.0, "share_of_its_oxygens_on_Hf": 0.36}}, "Si_O_Si_bridges": 47, "oxygens_on_one_Si": 2, "O_O_bonds": 0}, "structure_from_the_learned_potentials": {"cell_angstrom": [10.5, 10.5, 30.0], "elements": "Si Si O O O O O Si O O Si O O O Si O O O Si O O Si Si O O O O Si O O O O Si O Si O Si O Si O O O O O Si O Si Si Si O O Si Si O O O O O O Si O O O O O Si O Si Si O Si O O O O Hf O Hf Hf Hf O O O O O O Hf Hf Hf O O O Hf Hf Hf O O O O O Hf O O O O Hf Hf O O Hf O Hf O O O Hf Hf O O O Hf Hf O O Hf O Hf Hf O Hf O Hf O O O O O O O O O O O O O O O O Mo O O O Mo O O Hg O O O Mo O O Mo Hg Hg Hg O O", "tags": "000111010100000011001001000110110001111011011111100000000101101100010110222122122112112112122112112122221111222212121212121111222122111111112222111111111111111111111111", "positions_angstrom": [[7.484, 8.54, 6.212], [7.099, 0.85, 6.201], [1.597, 6.34, 5.87], [5.469, 0.414, 11.895], [5.544, 4.422, 12.194], [8.333, 8.087, 10.723], [4.735, 9.194, 8.879], [1.554, 9.857, 11.181], [6.748, 2.186, 5.334], [8.205, 0.107, 11.53], [2.865, 2.581, 6.337], [6.34, 3.605, 7.445], [8.898, 7.745, 6.259], [1.711, 3.65, 5.9], [1.023, 4.974, 6.512], [5.766, 0.5, 7.1], [2.917, 4.966, 12.207], [8.156, 4.647, 11.922], [5.43, 6.338, 5.976], [4.28, 2.982, 5.697], [6.944, 2.451, 11.086], [6.027, 9.98, 8.351], [9.657, 0.68, 8.031], [9.996, 2.854, 11.386], [5.428, 6.012, 7.591], [2.886, 7.628, 7.827], [1.308, 4.886, 8.114], [4.042, 3.905, 11.829], [1.558, 6.278, 10.348], [9.919, 5.189, 6.32], [6.626, 0.342, 9.546], [0.238, 5.274, 12.36], [6.574, 5.019, 8.228], [10.076, 2.051, 8.825], [5.82, 3.424, 5.904], [1.701, 3.102, 10.069], [6.83, 0.844, 11.062], [3.767, 2.412, 12.44], [1.657, 5.99, 11.969], [6.456, 7.503, 5.546], [3.684, 1.228, 10.128], [9.84, 4.978, 9.912], [7.07, 8.876, 7.76], [2.013, 7.36, 12.723], [6.812, 4.056, 11.245], [6.604, 4.796, 9.81], [9.69, 4.461, 11.447], [3.922, 0.954, 11.736], [9.143, 9.471, 10.725], [3.097, 2.569, 7.937], [2.08, 8.963, 5.741], [1.762, 10.338, 6.571], [2.645, 7.499, 6.222], [8.332, 1.097, 7.221], [2.472, 10.2, 8.015], [7.482, 9.965, 5.4], [10.321, 6.966, 8.27], [2.401, 8.888, 10.172], [4.007, 6.961, 5.533], [0.538, 5.814, 9.205], [1.012, 0.748, 10.561], [2.395, 1.121, 5.816], [9.423, 10.046, 9.193], [4.116, 3.765, 10.182], [0.201, 0.15, 6.9], [9.241, 6.435, 7.149], [7.943, 5.784, 7.84], [0.393, 2.178, 10.225], [3.154, 8.936, 8.749], [0.089, 9.205, 11.501], [3.154, 2.651, 9.518], [5.884, 4.93, 5.248], [5.593, 4.198, 22.735], [5.596, 7.699, 22.729], [8.121, 0.705, 22.93], [0.09, 7.66, 20.632], [8.118, 7.703, 22.926], [4.337, 0.698, 24.313], [5.404, 0.657, 20.543], [9.586, 4.201, 24.325], [2.867, 7.695, 22.92], [8.209, 5.972, 17.26], [6.769, 4.162, 19.161], [0.346, 0.711, 22.731], [6.768, 0.679, 19.068], [1.516, 5.958, 21.074], [4.338, 4.196, 24.318], [8.047, 2.466, 19.522], [2.673, 9.395, 19.375], [5.627, 2.45, 24.692], [1.687, 5.224, 14.638], [0.342, 4.199, 22.742], [9.587, 7.702, 24.314], [8.062, 5.925, 19.39], [0.122, 4.193, 20.624], [3.187, 2.444, 24.747], [1.543, 0.773, 19.245], [9.229, 4.132, 19.102], [0.378, 9.453, 24.676], [6.788, 9.474, 21.05], [1.755, 9.449, 23.208], [0.344, 7.697, 22.731], [2.871, 0.702, 22.922], [3.188, 9.446, 24.734], [0.258, 10.416, 15.176], [0.103, 0.755, 20.631], [5.358, 4.218, 20.545], [1.544, 4.201, 19.196], [8.437, 5.957, 24.746], [9.59, 0.702, 24.316], [5.597, 0.709, 22.733], [1.751, 2.449, 23.221], [5.456, 5.481, 16.793], [5.626, 9.45, 24.68], [4.021, 0.55, 18.854], [7.003, 5.951, 23.218], [2.7, 2.483, 19.3], [8.118, 4.202, 22.938], [2.939, 2.628, 17.251], [3.188, 5.951, 24.744], [5.368, 7.734, 20.52], [7.005, 9.453, 23.217], [1.486, 2.484, 21.107], [5.166, 0.005, 15.048], [8.135, 9.454, 19.326], [6.744, 2.417, 21.096], [4.335, 7.696, 24.308], [1.75, 5.946, 23.22], [8.439, 9.452, 24.744], [2.752, 5.994, 19.321], [0.377, 5.953, 24.692], [7.003, 2.452, 23.223], [4.242, 2.421, 20.647], [9.187, 7.643, 19.186], [6.749, 5.97, 21.041], [9.448, 2.473, 20.999], [4.237, 5.95, 20.76], [5.675, 2.675, 16.911], [1.504, 9.42, 21.07], [9.502, 9.48, 20.828], [8.439, 2.451, 24.752], [5.626, 5.95, 24.685], [0.379, 2.448, 24.695], [2.867, 4.198, 22.936], [1.427, 7.657, 19.137], [1.881, 9.599, 17.323], [2.78, 10.364, 12.202], [9.48, 5.901, 20.907], [0.335, 9.329, 16.463], [4.228, 9.483, 20.813], [6.736, 7.788, 19.066], [9.29, 9.424, 17.328], [2.154, 6.528, 15.591], [2.596, 5.813, 17.18], [9.228, 0.826, 19.112], [4.111, 7.628, 12.544], [4.077, 3.952, 15.103], [7.491, 4.292, 15.131], [0.612, 7.622, 15.751], [7.037, 5.679, 15.971], [4.063, 4.286, 18.872], [3.596, 7.313, 14.99], [4.331, 3.731, 16.772], [4.616, 0.299, 16.93], [6.504, 7.84, 11.643], [6.107, 8.799, 15.002], [3.918, 7.754, 19.012], [7.055, 7.069, 14.766]]}, "structure_after_r2SCAN": {"cell_angstrom": [10.5, 10.5, 30.0], "elements": "Si Si O O O O O Si O O Si O O O Si O O O Si O O Si Si O O O O Si O O O O Si O Si O Si O Si O O O O O Si O Si Si Si O O Si Si O O O O O O Si O O O O O Si O Si Si O Si O O O O Hf O Hf Hf Hf O O O O O O Hf Hf Hf O O O Hf Hf Hf O O O O O Hf O O O O Hf Hf O O Hf O Hf O O O Hf Hf O O O Hf Hf O O Hf O Hf Hf O Hf O Hf O O O O O O O O O O O O O O O O Mo O O O Mo O O Hg O O O Mo O O Mo Hg Hg Hg O O", "tags": "000111010100000011001001000110110001111011011111100000000101101100010110222122122112112112122112112122221111222212121212121111222122111111112222111111111111111111111111", "positions_angstrom": [[7.484, 8.54, 6.212], [7.099, 0.85, 6.201], [1.597, 6.34, 5.87], [5.491, 0.424, 11.907], [5.582, 4.424, 12.187], [8.425, 8.075, 10.73], [4.735, 9.194, 8.879], [1.588, 9.888, 11.178], [6.748, 2.186, 5.334], [8.215, 0.092, 11.54], [2.865, 2.581, 6.337], [6.34, 3.605, 7.445], [8.898, 7.745, 6.259], [1.711, 3.65, 5.9], [1.023, 4.974, 6.512], [5.766, 0.5, 7.1], [2.95, 4.967, 12.226], [8.187, 4.643, 11.932], [5.43, 6.338, 5.976], [4.28, 2.982, 5.697], [6.976, 2.448, 11.067], [6.027, 9.98, 8.351], [9.657, 0.68, 8.031], [10.032, 2.85, 11.402], [5.428, 6.012, 7.591], [2.886, 7.628, 7.827], [1.308, 4.886, 8.114], [4.08, 3.922, 11.814], [1.574, 6.282, 10.35], [9.919, 5.189, 6.32], [6.639, 0.327, 9.552], [0.287, 5.268, 12.389], [6.574, 5.019, 8.228], [10.076, 2.051, 8.825], [5.82, 3.424, 5.904], [1.717, 3.115, 10.072], [6.848, 0.841, 11.059], [3.805, 2.435, 12.441], [1.695, 5.986, 11.961], [6.456, 7.503, 5.546], [3.714, 1.254, 10.133], [9.869, 4.982, 9.94], [7.07, 8.876, 7.76], [2.084, 7.358, 12.71], [6.849, 4.054, 11.237], [6.624, 4.801, 9.814], [9.728, 4.455, 11.47], [3.95, 0.976, 11.732], [9.187, 9.491, 10.728], [3.097, 2.569, 7.937], [2.08, 8.963, 5.741], [1.762, 10.338, 6.571], [2.645, 7.499, 6.222], [8.332, 1.097, 7.221], [2.472, 10.2, 8.015], [7.482, 9.965, 5.4], [10.321, 6.966, 8.27], [2.42, 8.896, 10.185], [4.007, 6.961, 5.533], [0.548, 5.82, 9.202], [1.04, 0.76, 10.536], [2.395, 1.121, 5.816], [9.443, 10.049, 9.2], [4.13, 3.79, 10.173], [0.201, 0.15, 6.9], [9.241, 6.435, 7.149], [7.943, 5.784, 7.84], [0.409, 2.189, 10.213], [3.154, 8.936, 8.749], [0.124, 9.247, 11.531], [3.168, 2.669, 9.512], [5.884, 4.93, 5.248], [6.288, 4.638, 22.889], [6.291, 8.139, 22.883], [8.816, 1.145, 23.084], [0.792, 8.094, 20.797], [8.813, 8.143, 23.08], [5.032, 1.139, 24.467], [6.114, 1.09, 20.71], [10.282, 4.641, 24.479], [3.562, 8.136, 23.074], [8.828, 6.452, 17.38], [7.47, 4.599, 19.289], [1.041, 1.152, 22.885], [7.491, 1.128, 19.22], [2.199, 6.398, 21.222], [5.033, 4.637, 24.472], [8.759, 2.904, 19.66], [3.364, 9.852, 19.511], [6.322, 2.891, 24.846], [2.006, 5.415, 14.88], [1.038, 4.639, 22.896], [10.282, 8.142, 24.468], [8.754, 6.346, 19.492], [0.815, 4.642, 20.791], [3.882, 2.885, 24.901], [2.261, 1.192, 19.416], [9.938, 4.575, 19.236], [1.074, 9.894, 24.83], [7.466, 9.907, 21.192], [2.45, 9.89, 23.362], [1.04, 8.138, 22.885], [3.566, 1.142, 23.076], [3.883, 9.887, 24.888], [0.935, 10.568, 15.213], [0.81, 1.196, 20.8], [6.066, 4.645, 20.718], [2.241, 4.64, 19.365], [9.132, 6.397, 24.9], [10.285, 1.143, 24.47], [6.293, 1.149, 22.887], [2.446, 2.889, 23.375], [6.1, 5.867, 16.896], [6.322, 9.89, 24.834], [4.742, 1.006, 18.974], [7.698, 6.391, 23.372], [3.41, 2.91, 19.47], [8.814, 4.642, 23.092], [3.528, 3.077, 17.426], [3.884, 6.392, 24.898], [6.066, 8.173, 20.705], [7.701, 9.894, 23.371], [2.175, 2.925, 21.248], [5.57, 0.301, 15.105], [8.867, 9.936, 19.423], [7.445, 2.864, 21.232], [5.031, 8.136, 24.462], [2.446, 6.386, 23.374], [9.135, 9.892, 24.898], [3.464, 6.393, 19.471], [1.072, 6.394, 24.846], [7.698, 2.893, 23.377], [4.944, 2.838, 20.826], [9.907, 8.089, 19.293], [7.436, 6.407, 21.168], [10.14, 2.917, 21.146], [4.923, 6.382, 20.924], [6.206, 3.085, 16.939], [2.188, 9.847, 21.207], [10.189, 9.919, 20.953], [9.134, 2.892, 24.906], [6.322, 6.39, 24.839], [1.074, 2.889, 24.849], [3.562, 4.638, 23.09], [2.15, 8.081, 19.287], [2.496, 10.017, 17.47], [2.804, 10.395, 12.208], [10.159, 6.354, 21.035], [0.971, 9.648, 16.616], [4.904, 9.928, 20.95], [7.455, 8.22, 19.224], [9.917, 9.889, 17.464], [2.62, 6.706, 15.762], [3.325, 6.102, 17.327], [9.963, 1.28, 19.251], [4.186, 7.637, 12.478], [4.542, 4.441, 15.223], [8.162, 4.674, 15.305], [1.169, 7.858, 16.101], [7.676, 6.084, 16.078], [4.768, 4.687, 19.054], [3.909, 7.536, 14.94], [4.884, 4.183, 16.869], [5.215, 0.714, 17.014], [6.59, 7.798, 11.605], [6.523, 9.095, 14.994], [4.639, 8.179, 19.151], [7.58, 7.413, 14.806]]}, "run_times": ["melt and quench of 2 cells with the learned potential PET-MAD, 64 runs (168 atoms): 3,523 to 6,731 s each on 4 vCPUs (AMD EPYC, Intel Xeon).", "r²SCAN relaxation, 121 runs (168 atoms): 166 to 1,417 s each on 16 vCPUs (AMD EPYC, Intel Xeon).", "HSE06 single point, 3 runs (168 atoms): 482 to 1,076 s each on 16 vCPUs (AMD EPYC, Intel Xeon)."]}